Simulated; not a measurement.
{"fragment": "Al(CH3)2Cp", "formula": "AlC7H11", "abbreviations": {"Cp": "cyclopentadienyl, C5H5"}, "face": "Al₃Sc(111)", "about": "Part of a network of reactions for the thermal atomic layer deposition of Al3Sc on itself. The slab was cut from the crystal at rev-vdW-DF2's lattice (a = 4.094 Å), and is 7.3 Å thick, with its lowest 50% of atoms held and Al and Sc outermost. In rev-vdW-DF2 it had the lowest surface energy of 9 endings of 5 low-index faces that aren't polar, each in its smallest cell, at chemical potentials midway between those of the film's equilibria with its two neighbouring solids. In rev-vdW-DF2's tests of this slab with Cl, CO and an adatom, a finer k-mesh than the energies' moved an energy of adsorption by up to 0.03 eV (2.3%), a wider cell (where the site was the same) by 0.04 eV (2.8%), and more held layers by 0.11 eV (7.6%), where the percentages are of those energies' mean size.", "method": "Plane-wave PAW DFT. rev-vdW-DF2 made the structures and vibrations, from starts that learned potentials proposed, and r²SCAN+rVV10, optB88-vdW and RPBE are single points on those structures. optB88-vdW is close kin to rev-vdW-DF2, so their agreement shows little, and RPBE has no dispersion, so it binds large fragments too weakly. A star marks what is adsorbed. Each fragment is alone in its cell on a clean face, where a film that grows is crowded and rough. Energies are electronic, with no zero-point energy unless they say so. The slab is Al48Sc16, with its lowest 32 atoms held, in a cell of 1.16 nm² by 25 Å, with a dipole correction. Its k-mesh is 2×2 shifted for structures and 3×3 shifted for energies, which are extrapolated from a Gaussian smearing of 0.2 eV. Each energy had a search for lower electronic states. rev-vdW-DF2's also tested for a magnet, and the other methods have spin only where it found one. Free molecules and solids were relaxed in rev-vdW-DF2 too, in cells and meshes of their own, and each method has one cutoff for them and the slab. Atoms count as bonded within 1.22 times the sum of their covalent radii plus 0.1 Å, and hollows of different stacking aren't told apart. Wavenumbers are with the slab held still, so by the reduced mass the stretch of a bond to one of its atoms is too low, by up to about half where that atom is much the lighter.", "search": "The learned potential PET-MAD relaxed 112 starts, which were made by docking it at random sites. It then tried 96 changes to the lowest. Another learned potential relaxed 144 more starts. DFT relaxed 5 of the proposed structures.", "known_errors": ["Against 9 binding energies of H, O and small molecules on Ru, Rh and Ir, derived from measurements, the mean absolute error was 0.33 eV (29% of the mean size) in rev-vdW-DF2, 0.49 (43%) in r²SCAN+rVV10, 0.33 (29%) in optB88-vdW and 0.29 (25%) in RPBE. In rev-vdW-DF2, all of them were too strong. RPBE's error is mostly that of NH₃ and two alkanes, which it binds too weakly or not at all. In rev-vdW-DF2, 7 differences between them of over 0.2 eV (0.61 on average) were 25% off, and 100% had the right sign. So rev-vdW-DF2 missed our pass mark (0.2 eV and 25%, with differences under 50% off and 85% right in sign). Trends between faces are barely tested. No measured case had a halogen, a precursor or a large ligand, or was on Mo or a compound.", "In all 26 whole reactions that were checked against tabulated enthalpies (of metal halides, carbonyls and RuO₄), all four methods put the way from the gaseous precursor to the film too far uphill, by a mean 1.6 to 1.9 eV a molecule (47% to 57% of the mean size). Their spread doesn't show this error, and how it's shared among the steps is unknown.", "A random 75 early fragments were searched again, about three times as hard and from another seed. In rev-vdW-DF2 that found a state over 0.1 eV lower (3% of a mean formation energy) in 6 of them, by at most 0.8 eV. The larger ones among them had had about 50 to 65 starts on PET-MAD, where later ones have 112."], "first_starts_that_became_something_else_on_PET-MAD": {"Al(CH3)2* + (Cp)*": 8, "Al(CH3)(Cp)* + CH3*": 7, "Al(cyclo[CH3CHCHCHCHCH])(CH3)*": 1, "Al(cyclo[CCHCHCHCH])(CH3)2* + H*": 1, "others": 1}, "adsorption_energy_eV": {"reaction": "Al(CH3)2Cp(g) → Al(CH3)2(Cp)*", "rev-vdW-DF2": -1.38, "r²SCAN+rVV10": -1.42, "optB88-vdW": -1.41, "RPBE": 0.02, "range": "1.44 eV, 136% of their mean size (0.04 eV without RPBE)", "signs": "too near zero to tell"}, "formation_energy_eV": {"reaction": "Al(solid) + 7 CH4(g) → Al(CH3)2(Cp)* + 8.5 H2(g)", "rev-vdW-DF2": 5.67, "r²SCAN+rVV10": 6.46, "optB88-vdW": 5.43, "RPBE": 7.83, "range": "2.40 eV, 38% of their mean size (1.03 eV without RPBE)", "signs": "agree"}, "desorption": {"about": "Whole, by detailed balance with an ideal gas, assuming that every collision sticks with no barrier, on 15 sites a nm². It may react sooner. The adsorbate's atoms vibrate harmonically on a rigid slab, with imaginary modes and those under 50 cm⁻¹ raised to that, which understates the entropy of what is loosely bound.", "°C": [200, 300, 400], "rev-vdW-DF2_zero_point_change_on_adsorbing_eV": -0.02, "free_energy_of_adsorption_at_10_Pa_eV": {"rev-vdW-DF2": [0.03, 0.32, 0.6], "r²SCAN+rVV10": [-0.02, 0.27, 0.56], "optB88-vdW": [-0.01, 0.28, 0.57]}, "log10_rate_constant_per_s": {"rev-vdW-DF2": [4.2, 6.6, 8.3], "r²SCAN+rVV10": [3.7, 6.2, 8.0], "optB88-vdW": [3.8, 6.3, 8.0], "range": [0.5, 0.4, 0.3]}, "unbound_at_this_structure_or_too_weakly_bound_for_a_rate_in": ["RPBE"]}, "in_rev-vdW-DF2": {"bonded": "Al to 2 Al and 1 Sc; C to 1 Sc (×2); H to 1 Sc", "bonds_to_the_slab_Å": {"Al1–Al(s)": [2.74, 2.91], "Al1–Sc(s)": [2.97], "C6–Sc(s)": [2.74], "H9–Sc(s)": [2.28], "C18–Sc(s)": [2.54]}, "own_bonds_Å": {"Al1–C2": 1.99, "Al1–C6": 2.02, "Al1–C12": 2.27, "C10–C12": 1.45, "C12–C14": 1.43, "C14–C16": 1.4, "C10–C18": 1.39, "C16–C18": 1.45}, "bader_charge_e": -0.57, "bader_charges_e": {"Al1": 1.67, "C2": -0.69, "C6": -0.75, "C10": -0.07, "C12": -0.36, "C14": -0.05, "C16": -0.2, "C18": -0.21}, "work_function_eV": {"clean": 4.43, "with_it": 4.13}, "d_band_centre_of_the_bonded_atoms_when_clean_eV": 1.95, "largest_move_of_a_slab_atom_Å": 0.2, "wavenumbers_cm-1": "51 70 74 86 102 111 135 146 162 174 179 189 201 218 251 522 571 574 587 611 616 636 677 705 738 756 809 820 854 864 966 998 1032 1041 1101 1168 1222 1230 1318 1342 1350 1391 1398 1403 1408 1424 2799 2899 2930 2974 2987 2994 3009 3034 3071 3124 3131", "poses_and_their_eV_above_it_on_the_structures_mesh": [["Al to 2 Al and 1 Sc; C to 1 Sc (×2); H to 1 Sc", 0.0], ["Al to 2 Al and 1 Sc; C to 1 Sc (×2); H to 1 Sc", 0.04], ["Al to 2 Al and 1 Sc; C to 1 Sc (×2); H to 1 Sc", 0.05]], "structure_Å": "Al1 0.00 0.00 2.22; C2 -1.39 -1.01 3.23; H3 -2.38 -0.56 3.08; H4 -1.17 -0.96 4.32; H5 -1.46 -2.07 2.96; C6 0.01 1.96 2.71; H7 -0.83 2.04 3.43; H8 0.95 2.17 3.25; H9 -0.12 2.86 2.06; C10 1.75 -2.28 3.01; H11 0.90 -2.94 3.19; C12 1.80 -0.87 3.30; H13 1.21 -0.42 4.12; C14 3.12 -0.43 3.01; H15 3.51 0.57 3.19; C16 3.85 -1.50 2.48; H17 4.93 -1.53 2.34; C18 2.98 -2.66 2.49; H19 3.31 -3.70 2.32; Sc(s) -0.19 1.93 -0.03; Al(s) -1.69 -0.55 -0.08; Al(s) 1.25 -0.54 -0.16; Sc(s) 2.70 -3.04 0.00"}, "run_times": ["a search for a fragment's poses with the learned potential PET-MAD (83 atoms): 1,438 s on 16 vCPUs (AMD EPYC).", "relaxations with a learned potential, and not DFT (83 atoms): 9 s on one shared H100.", "rev-vdW-DF2 relaxation of a slab, 6 runs (64 to 83 atoms): 17 to 232 s each on 16 vCPUs (AMD EPYC).", "rev-vdW-DF2 single point on a slab, with a search for lower electronic states, 3 runs (64 to 83 atoms): 14 to 134 s each on 16 vCPUs (AMD EPYC).", "r²SCAN+rVV10 single point on a slab, with a search for lower electronic states, 2 runs (64 to 83 atoms): 59 to 92 s each on 16 vCPUs (AMD EPYC).", "optB88-vdW single point on a slab, with a search for lower electronic states, 2 runs (64 to 83 atoms): 23 to 46 s each on 16 vCPUs (AMD EPYC).", "RPBE single point on a slab, with a search for lower electronic states, 2 runs (64 to 83 atoms): 12 to 39 s each on 16 vCPUs (AMD EPYC).", "rev-vdW-DF2 force constants of an adsorbate by finite differences in the DFT code, 4 runs (83 atoms): 234 to 654 s each on 16 vCPUs (AMD EPYC, Intel Xeon)."]}